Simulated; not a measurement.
{"formula": "TbMn6Sn6", "space_group": "P6/mmm", "property": "surface energy and work function", "of": {"face": "(0 0 0 1)", "terminations": ["2 Sn, with Sn at 1.50 Å beneath it as cut", "Sn, with 3 Mn at 0.81 Å beneath it as cut"]}, "method": {"name": "r²SCAN on a slab", "program": "our DFT code", "known_error": "In our r²SCAN tests on four faces of Fe and Ni, work functions were 0.25 to 1.0 eV too low, and Fe's mean surface energy matched measurement; other magnets' are untested."}, "notes": ["The slab was started in the crystal's magnetic order, and no other was tried at the face.", "The surface stress is rough: in our test on one face of a metal, it went from 0.8 to 1.9 N/m with the mesh and the thickness.", "The moments are sizes, for each element's outermost atoms, however deep those lie. Each is within a sphere whose radius is about 0.4 of its atom's shortest bond, so a change in that bond at the face changes the value by that alone.", "The cut breaks 25.0 Sn–Sn (3.00 to 3.61 Å) and 21.4 Mn–Sn (2.84 Å) bonds per nm², for the two new faces together.", "The slab's two sides differ, so its energy and stress are their means, and any pair of numbers is in the order of the terminations.", "The slab is bare and stoichiometric. A learned potential (PET-OMat) chose its cut and starting positions, from which r²SCAN relaxed it, with its middle held. A reconstruction may have been missed, and no other thickness was tried.", "The values leave out spin–orbit coupling.", "The remaining notes are on the crystal's structure and ground state.", "Tb is calculated as trivalent, with its 4f electrons held in the core, so their moment and levels are left out. Its PAW file is pslibrary's, regenerated with an added f projector that was set by agreement with VASP.", "The ground state's values with spin–orbit coupling are our DFT code's without it, plus the changes that VASP finds in r²SCAN, since our DFT code can't add it with our PAW files that hold 4f electrons in the core.", "r²SCAN can give a metal moments that are too large, or that the real one lacks, and can choose the wrong order.", "r²SCAN's large moments on Mn made several metals' volumes over 5% too large in our tests."], "caution": "The crystal's structure or ground state is in some doubt; see the notes after the results.", "values": {"mean_surface_energy_J_per_m2": 0.88, "work_function_eV": [4.55, 4.5], "mean_tensile_surface_stress_averaged_over_directions_N_per_m": 1.5, "outer_atoms_move_out_from_slab_middle_A": [{"Sn": 0.13}, {"Sn": 0.09}], "moment_within_spheres_of_topmost_atoms_μB": [{"Mn": 3.91}, {"Mn": 4.07}], "their_moment_within_spheres_in_the_crystal_μB": [{"Mn": 3.74}, {"Mn": 3.74}]}, "structure": {"cell": {"a": 5.685, "c": 9.143}, "sites": [["Tb", "1a", 0, 0, 0], ["Mn", "6i", 0.5, 0, 0.2469], ["Sn", "2c", "1/3", "2/3", 0], ["Sn", "2d", "1/3", "2/3", 0.5], ["Sn", "2e", 0, 0, 0.3358]], "relaxed_in": "r²SCAN", "starting_structure": "a measured one from the Crystallography Open Database", "slab": {"atoms": 26, "thickness_A": 18.3, "surface_cell": {"a": 5.69, "b": 5.69, "gamma": 120.0}}}, "ground_state": {"method": "r²SCAN", "program": "our DFT code", "energy_above_hull_meV_per_atom": 5, "magnetic_order_without_4f_moments": "ferromagnetic", "kind_of_order_is_decided_in_this_method": false}, "notes_on_the_results": {"notes": ["Another cut of this face gives 0.94 J/m².", "The remaining notes are on the crystal's structure and ground state.", "Its volume ends 7% larger than in the measured structure from which it began, which is beyond the usual error.", "The magnetic order is undecided, since the lowest states are too close to rank with confidence."]}, "run_times": {"this_property": ["The learned potential PET-OMat, first guess at the structure, which DFT may not use (13 atoms): 9 s on 4 vCPUs (Intel Xeon).", "The learned potential PET-OMat, screening and relaxations of candidate slabs, 3 runs (at most 96 atoms): from 66 s (1 face) to 2.3 min (12 faces) on 16 vCPUs, summing to 4.7 min.", "Our DFT code, r²SCAN relaxation in a fixed cell, 4 runs (spin-polarised, cell with vacuum, 5 steps): from 70 s (26 atoms, 49 k-points) to 3.0 min (39 atoms, 28 k-points) on 16 vCPUs (AMD EPYC), summing to 8.2 min.", "Our DFT code, r²SCAN single point, 8 runs (spin-polarised): from 22 s (13 atoms, 800 k-points) to 5.9 min (39 atoms, 60 k-points, cell with vacuum) on 16 vCPUs (AMD EPYC), summing to 20 min.", "Together these used 8.9 vCPU-hours.", "These runs were for 4 cuts of its faces together."]}}